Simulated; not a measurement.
{"formula": "NbMnRu2", "space_group": "P4/mmm", "property": "relaxed structure and formation energy", "method": {"name": "r²SCAN", "program": "dft", "known_error": "On magnetic metals in our tests, it missed measured formation enthalpies by 0.08 eV per atom and volumes by 2% on average. Its competing phases and elements may have used any of our builds. Put on one zero, their energies agreed within 0.13 meV per atom in nine of ten, but about one magnetic run in fifty ended in another state."}, "notes": ["A learned potential took the relaxation's first steps, and DFT finished it. No distortion of lower symmetry was looked for, except any that an order of spins or orbitals brings, so the crystal may be unstable against one.", "The hull is built from a list of measured and predicted phases of these elements, in the same method. Most of those were relaxed by a learned potential and then loosely by DFT, which in a few left the potential's cell as it was.", "In our tests the cohesive energies of 22 transition metals missed by 0.4 eV per atom on average, and a compound carries its elements' errors in proportion.", "The states at the Fermi level are averaged over about 0.1 eV.", "The formation energy is relative to bcc Nb, antiferromagnetic δ-Mn (lower in r²SCAN than its usual form) and hcp Ru.", "r²SCAN can give a metal moments that are too large, or that the real one lacks, and can choose the wrong order."], "caution": "Some of these results are doubtful; see the notes after them.", "structure": {"cell": {"a": 4.302, "c": 3.177}, "sites": [["Nb", "1a", 0, 0, 0], ["Mn", "1c", 0.5, 0.5, 0], ["Ru", "2e", 0, 0.5, 0.5]], "relaxed_in": "r²SCAN", "before_relaxation": {"source": "a calculated one from the Open Quantum Materials Database", "space_group": "P4/mmm", "cell": {"a": 4.297, "c": 3.208}, "sites": [["Nb", "1a", 0, 0, 0], ["Mn", "1c", 0.5, 0.5, 0], ["Ru", "2e", 0, 0.5, 0.5]]}}, "values": {"formation_energy_eV_per_atom": -0.308, "energy_above_hull_meV_per_atom": 0, "cohesive_energy_eV_per_atom": 5.87, "band_gap_eV": 0.0, "states_at_fermi_level_per_eV_per_atom": 0.46, "unenhanced_sommerfeld_coefficient_mJ_per_K2_per_mol_of_atoms": 1.08, "density_g_per_cm3": 9.88, "volume_Å3_per_atom": 14.7, "magnetic_order": "ferromagnetic", "kind_of_order_is_decided_in_this_method": true, "net_moment_μB_per_formula_unit": 4.0, "dimensions_of_bonding": 3, "is_polar": false, "nearest_neighbours_Å": {"Mn–Ru": 2.67, "Nb–Ru": 2.67}, "neighbours": {"Nb": "8 Ru at 2.67 Å, 4 Mn at 3.04 Å and 2 Nb at 3.18 Å", "Mn": "8 Ru at 2.67 Å and 4 Nb at 3.04 Å", "Ru": "4 Nb at 2.67 Å, 4 Mn at 2.67 Å and 6 Ru (4 at 3.04 and 2 at 3.18 Å)"}, "shortest_distances_of_other_pairs_Å": {"Mn–Mn": 3.18}, "lowest_mixture_of_other_formulas": [{"formula": "Nb3Ru5", "space_group": "Pbam", "share_of_atoms": 0.667, "formation_energy_eV_per_atom": -0.292, "structure_is_from": "our own calculations"}, {"formula": "Mn3Ru", "space_group": "P4/mmm", "share_of_atoms": 0.333, "formation_energy_eV_per_atom": -0.151, "structure_is_from": "our own calculations"}], "energy_above_that_mixture_meV_per_atom": -63}, "notes_on_the_results": {"notes": ["Another structure of this formula, one from the Materials Project in space group Fm-3m, lies 4 meV per atom below the crystal, which counts as a tie, and has nearly the same volume."]}, "run_times": {"relaxation_and_ground_state": ["The learned potential PET-OMat, first guess at the structure, which DFT may not use (4 atoms): 7 s on 4 vCPUs (Intel Xeon).", "r²SCAN single point, 10 runs (spin-polarised): from 7 s (4 atoms, 144 k-points) to 26 s (16 atoms, 128 k-points, light settings) on 4 vCPUs (AMD EPYC), summing to 2.4 min.", "r²SCAN single point, 4 runs (spin-polarised): from 12 s (16 atoms, 128 k-points, light settings) to 62 s (16 atoms, 896 k-points) on 16 vCPUs (AMD EPYC), summing to 1.7 min.", "r²SCAN relaxation (4 atoms, 576 k-points, spin-polarised, 5 steps): 14 s on 4 vCPUs (AMD EPYC).", "r²SCAN relaxation, 4 runs (spin-polarised): from 15 s (4 atoms, 3,388 k-points, 4 steps) to 35 s (16 atoms, 196 k-points, 4 steps) on 16 vCPUs (AMD EPYC), summing to 83 s.", "r²SCAN single point with band energies (4 atoms, 3,584 k-points, bands at 333 k-points, spin-polarised): 12 s on 16 vCPUs (AMD EPYC).", "Together these used 63 vCPU-minutes."]}}